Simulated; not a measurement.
{"reaction": "[Au(H₂O)₄]³⁺ + NH₃ ⇌ [Au(NH₃)(H₂O)₃]³⁺ + H₂O", "what": "Binding of NH₃, to give Au(III) with 1 × ammonia, at a net charge of +3", "ligand": {"name": "ammonia", "as_a_neutral_molecule": "NH₃", "SMILES_without_its_movable_protons,_and_with_its_donors_numbered": "[NH3:1]"}, "about": "An equilibrium in water at 25 °C and infinite dilution, of the sort that decides what wet etches, cleans and polishes dissolve and keep in solution. A complex here has one central atom, and is given in its lowest form found, with whatever number of bound waters that has. Ions and ligands are crossed to fill series, so many of these species would really precipitate, polymerise or react further, or form too slowly to be seen, and none of that is considered.", "series": ["Binding of NH₃, to give M(III) with 1 × ammonia, at a net charge of +3", "Binding of L, with a charge of 0, to give Au(III) with 1 × L, at a net charge of +3", "Binding of NH₃, to give Au(III) with n × ammonia, at a net charge of +3"], "method": {"solvent": "There are two models of the water, both inside a continuum. The fuller one gives each solute 12 explicit outer waters, beyond any that are bound to its centre. The other has no outer waters. The continuum has no hydrogen bonds, and hydrates small or highly charged ions too weakly, so without outer waters a reaction that neutralises charge is often too favourable by many powers of ten.", "structures": "The learned potential OrbMol-v2, with a cheap continuum and corrections from DFT, searched the number of bound waters, the donors, the protons' places, the shape and the conformation. The lowest forms were then relaxed in B3LYP-D4 by PySCF, in C-PCM water with SMD's radii, with def2-SVP on H to F, def2-TZVP on heavier atoms (less the main groups' f functions), and diffuse functions on N, chalcogens and halogens. They were ranked by their free energy in ωB97M-V, the main method, less 8 kJ/mol for each bound water, which is our estimate of its gain from outer waters. The lowest was given outer waters, as were any close second and any likely form with one or two more bound waters, which may last only among outer ones. The lowest of those was then taken, by that method and the potential's vibrations, or by DFT's own where those were in doubt. It's used in every method. The model with no outer waters uses the form from which that cluster was begun, which needn't be its own lowest. Except under its clusters, a species is described below as it is with no outer waters.", "outer_waters": "The learned potential searched about 250 arrangements of the outer waters on that form, and B3LYP-D4 relaxed the whole of the likeliest cluster in which the solute keeps its protons and ligands. Its vibrations are from one-sided differences of DFT's forces, less the potential's estimate of their anharmonic error. A solute X has the chemical potential of X(H₂O)₁₂, less that of (H₂O)₁₂ at a twelfth of the liquid's concentration. One minimum so stands for the liquid's many arrangements. Bound waters may come off as it relaxes, which leaves more than 12 outer ones, and those further ones are subtracted at water's own chemical potential. The solute's conformation isn't searched again among the waters, so it may keep an inner hydrogen bond that they would really open. A free ligand, or an ion with only water's ligands, usually has the mean of two or three independent searches. Any CCSD(T) value with outer waters is ωB97M-V's, plus what CCSD(T) changes in the reaction without them, in which each proton is for this counted as H₃O⁺ less H₂O. There is none if a species has another form among the waters.", "free_energies": "All methods share the terms for nuclear motion: a rigid rotor with B3LYP-D4's unscaled harmonic vibrations, from differences of its forces, with Grimme's free-rotor entropy for modes under about 100 cm⁻¹. Small imaginary wavenumbers, which waters' nearly free turns often give, count as real. The terms include the spin's multiplicity and the symmetry number, which for a complex and its clusters is that of its donors on the nearest ideal polyhedron, halved if it's chiral and its ligand isn't. A linear complex has the whole molecule's, if that is larger. Other forms, conformers and orbital degeneracy aren't counted. Solutes are at 1 mol/L, and water is the pure liquid.", "energies": "Final energies are single points by PySCF, in the def2-TZVPD basis with density fitting, in SMD's continuum of water at 25 °C, with SMD18's radii for Br and I and at least 2 Å for each metal. Elements past Kr have def2's scalar-relativistic core potentials, and there is no other relativity, no spin–orbit coupling and no counterpoise correction. The second continuum is C-PCM, with 1.2 times the van der Waals radii (1.32 Å for H, and at least 2.4 Å for metals) and no surface tensions. The values in a vacuum are on the same structures. There most ions with two or more negative charges don't bind their last electrons, which only the basis holds in. CCSD(T) is a composite estimate of its basis limit in a vacuum, with ωB97M-V's solvation energy added: Hartree–Fock in quadruple zeta, MP2's correlation extrapolated from triple and quadruple zeta (both by PySCF), and Psi4's DLPNO-CCSD(T) less its local MP2 in triple zeta, with its normal cut-offs, but for a tight one on pairs and looser ones on triples. The bases are jun-cc-pV(n+d)Z for H, B to F and Al to Cl, cc-pwCVnZ for the d block, and aug-cc-pwCVnZ less its highest diffuse shell for the heavier p block, with core potentials from Cu on. The d block's outer cores and the heavier p block's d shells are correlated, and other cores are frozen. On 14 small reactions of ours, the local approximation was 0.014 eV (0.6% of their mean size) from canonical CCSD(T) on average, and at most 0.04 eV (3%), and bound every complex a little too weakly.", "water": "With outer waters, a water molecule's chemical potential is the step from (H₂O)₁₂ to (H₂O)₁₃, by the means of about 16 searches of each. Without them, it's that of one molecule in the continuum, at 55.34 mol/L.", "properties": "Charges, spins and Wiberg's bond orders are of ωB97M-V's orbitals in SMD, in intrinsic atomic orbitals that are built on the free atoms' Hartree–Fock orbitals. The frontier levels are that calculation's too, where the lowest empty one is often a diffuse state, and the dipole is about the centre of mass.", "tests": "Of 464 species that were searched again with twice the starts, 13 came out over 14 kJ/mol lower with outer waters, which is 2.5 powers of ten in a constant, and 13 as much higher. The largest fall was 25 kJ/mol. Of 925 searches of outer waters on ions that had several, 1 ended over 25 kJ/mol above their middle one, or the lower of two. Such a stray is left out, but wouldn't be noticed in a complex with a ligand, which nearly always has only one. In 189 reactions with no outer waters, ωB97M-V/def2-QZVPPD was 2.9 kJ/mol from the main method on average (4.2% of their free energies' mean size). In 189 reactions with no outer waters, ωB97M-V by Psi4 was 0.9 kJ/mol from the main method on average (1.3% of their free energies' mean size).", "runs": "The runs below include those on rival forms, whose warnings needn't apply to the forms that are used."}, "results": [{"model": "with 12 outer waters", "equation": "[Au(H₂O)₄]³⁺ + NH₃ ⇌ [Au(NH₃)(H₂O)₃]³⁺ + H₂O", "known_error": "Against 553 binding constants that were measured, or follow from measured constants, ωB97M-V's values with 12 outer waters were 2.5 powers of ten off on average (50% of their mean size), with a mean error of +1.8. The other methods' average misses were: PBE0-D3(BJ) 3.3, r²SCAN-D4 2.9, CCSD(T) 2.5 (on 131). Between like-charged cases that differ only in the ion or the ligand, the 2741 changes were off by 67% of their measured mean size, and 92% of the 1754 of a power of ten or more had the right sign. Within one oxidation state, the 2708 changes were off by 67% of their measured mean size, and 92% of the 1736 of a power of ten or more had the right sign. The check of ωB97M-V, whose marks were 2 powers of ten, 50% and 85%, was missed. For the 270 with a ligand that we class, like this one, as binding by one donor, the mean error was +0.3, with a standard deviation of 1.9. For the 23 with this ligand, the mean error was +1.3, with a standard deviation of 1.1. Too few have this case's charges or this ion to give an error for those.", "scatter": "Independent searches of one solute's outer waters scatter by about 6 kJ/mol, which here is a standard deviation of about 1.3 in the value.", "log₁₀ K of binding": {"ωB97M-V": 14.7, "PBE0-D3(BJ)": 14.5, "r²SCAN-D4": 13.1, "CCSD(T)": 16.1}, "agreement": "The 4 methods agree in sign, and span 3.0, or 20% of ωB97M-V's value. They share the structures and the model of the water, whose errors aren't in that spread."}, {"model": "with no outer waters", "equation": "[Au(H₂O)₄]³⁺ + NH₃ ⇌ [Au(NH₃)(H₂O)₃]³⁺ + H₂O", "known_error": "Against 553 binding constants that were measured, or follow from measured constants, ωB97M-V's values with no outer waters were 9.3 powers of ten off on average (185% of their mean size), with a mean error of +9.3. The other methods' average misses were: PBE0-D3(BJ) 10.0, r²SCAN-D4 10.1, LC-ωPBE-D3(BJ) 10.4, CCSD(T) 9.1 (on 188). Between like-charged cases that differ only in the ion or the ligand, the 2741 changes were off by 121% of their measured mean size, and 93% of the 1754 of a power of ten or more had the right sign. Within one oxidation state, the 2708 changes were off by 120% of their measured mean size, and 93% of the 1736 of a power of ten or more had the right sign. The check of ωB97M-V, whose marks were 2 powers of ten, 50% and 85%, was missed. For the 270 with a ligand that we class, like this one, as binding by one donor, the mean error was +6.9, with a standard deviation of 5.1. For the 23 with this ligand, the mean error was +3.0, with a standard deviation of 1.5. Too few have this case's charges or this ion to give an error for those.", "log₁₀ K of binding": {"ωB97M-V": 22.5, "PBE0-D3(BJ)": 23.6, "r²SCAN-D4": 22.6, "LC-ωPBE-D3(BJ)": 23.5, "CCSD(T)": 23.9}, "agreement": "The 5 methods agree in sign, and span 1.4, or 6% of ωB97M-V's value. They share the structures and the model of the water, whose errors aren't in that spread.", "in_another_continuum": {"ωB97M-V in C-PCM": 27.0}}], "free_energy's_parts_kJ_per_mol": {"ωB97M-V energy in a vacuum": -178.2, "ωB97M-V SMD solvation": 45.4, "B3LYP-D4 nuclear motion, with spin and symmetry": 4.1, "total with no outer waters": -128.7, "ωB97M-V change to the model with outer waters": 44.8, "total with 12 outer waters": -83.8}, "species": [{"species": "[Au(H₂O)₄]³⁺", "spin": "singlet", "spins_tried": ["singlet"], "coordination_number": 4, "shape": "square planar", "bonds_to_the_centre": [{"donor": "H₂O", "B3LYP-D4_lengths_Å": [2.005, 2.006, 2.009, 2.01], "ωB97M-V_bond_orders": [0.42, 0.42, 0.41, 0.41]}], "ωB97M-V_charges_e": {"Au": 1.64, "H₂O, on average": 0.34}, "most_positive_proton": {"on": "O", "ωB97M-V_charge_e": 0.486, "B3LYP-D4_bond_length_Å": 0.983}, "ωB97M-V_levels_eV": {"highest filled": -14.018, "lowest empty": -3.319}, "ωB97M-V_dipole_D": 3.9, "ωB97M-V_SMD_solvation_energy_kJ_per_mol": -2178.4, "CCSD_T1_diagnostic": 0.0157, "B3LYP-D4_zero_point_energy_kJ_per_mol": 276.8, "B3LYP-D4_symmetric_stretch_of_the_bonds_to_the_centre_cm⁻¹": 516, "symmetry_number": 8, "searched": {"relaxations by the learned potential": 264, "constitutions ranked by DFT": 4, "forms that DFT began to relax": 7}, "its_clusters_with_outer_waters": [{"hydrogen_bonds_given_to_the_outer_waters": 8, "hydrogen_bonds_taken_from_them": 1, "ωB97M-V_charge_on_them_e": 1.13, "B3LYP-D4_bonds_to_the_centre_Å": {"H₂O": [1.992, 2.002, 2.002, 2.007]}, "ωB97M-V_chemical_potential_less_that_with_no_outer_waters_kJ_per_mol": -177.4}, {"hydrogen_bonds_given_to_the_outer_waters": 8, "hydrogen_bonds_taken_from_them": 0, "ωB97M-V_charge_on_them_e": 1.13, "B3LYP-D4_bonds_to_the_centre_Å": {"H₂O": [1.994, 1.999, 1.999, 2.001]}, "ωB97M-V_chemical_potential_less_that_with_no_outer_waters_kJ_per_mol": -181.1}, {"hydrogen_bonds_given_to_the_outer_waters": 8, "hydrogen_bonds_taken_from_them": 1, "ωB97M-V_charge_on_them_e": 1.11, "B3LYP-D4_bonds_to_the_centre_Å": {"H₂O": [1.993, 2.0, 2.009, 2.01]}, "ωB97M-V_chemical_potential_less_that_with_no_outer_waters_kJ_per_mol": -176.1}]}, {"species": "NH₃", "spin": "singlet", "most_positive_proton": {"on": "N", "ωB97M-V_charge_e": 0.304, "B3LYP-D4_bond_length_Å": 1.023}, "ωB97M-V_most_negative_donor's_charge_e": -0.91, "ωB97M-V_levels_eV": {"highest filled": -10.225, "lowest empty": 1.528}, "ωB97M-V_dipole_D": 2.06, "ωB97M-V_SMD_solvation_energy_kJ_per_mol": -13.8, "CCSD_T1_diagnostic": 0.0081, "B3LYP-D4_zero_point_energy_kJ_per_mol": 88.7, "symmetry_number": 3, "searched": {"relaxations by the learned potential": 88, "constitutions ranked by DFT": 1, "forms that DFT began to relax": 1}, "its_clusters_with_outer_waters": [{"hydrogen_bonds_given_to_the_outer_waters": 0, "hydrogen_bonds_taken_from_them": 1, "ωB97M-V_charge_on_them_e": -0.11, "ωB97M-V_chemical_potential_less_that_with_no_outer_waters_kJ_per_mol": 13.4}, {"hydrogen_bonds_given_to_the_outer_waters": 0, "hydrogen_bonds_taken_from_them": 1, "ωB97M-V_charge_on_them_e": -0.12, "ωB97M-V_chemical_potential_less_that_with_no_outer_waters_kJ_per_mol": 7.4}, {"hydrogen_bonds_given_to_the_outer_waters": 1, "hydrogen_bonds_taken_from_them": 1, "ωB97M-V_charge_on_them_e": -0.1, "ωB97M-V_chemical_potential_less_that_with_no_outer_waters_kJ_per_mol": 12.0}]}, {"species": "[Au(NH₃)(H₂O)₃]³⁺", "spin": "singlet", "spins_tried": ["singlet"], "coordination_number": 4, "shape": "square planar", "opposite_each_other": ["H₂O and H₂O", "H₂O and NH₃"], "bonds_to_the_centre": [{"donor": "NH₃", "B3LYP-D4_lengths_Å": [2.009], "ωB97M-V_bond_orders": [0.56]}, {"donor": "H₂O", "B3LYP-D4_lengths_Å": [2.012, 2.014, 2.045], "ωB97M-V_bond_orders": [0.4, 0.4, 0.32]}], "ωB97M-V_charges_e": {"Au": 1.56, "NH₃": 0.5, "H₂O, on average": 0.31}, "most_positive_proton": {"on": "O", "ωB97M-V_charge_e": 0.483, "B3LYP-D4_bond_length_Å": 0.982}, "ωB97M-V_levels_eV": {"highest filled": -13.829, "lowest empty": -2.822}, "ωB97M-V_dipole_D": 2.79, "ωB97M-V_SMD_solvation_energy_kJ_per_mol": -2116.1, "CCSD_T1_diagnostic": 0.0143, "B3LYP-D4_zero_point_energy_kJ_per_mol": 310.0, "symmetry_number": 2, "searched": {"relaxations by the learned potential": 264, "constitutions ranked by DFT": 4, "forms that DFT began to relax": 7}, "B3LYP-D4_harmonic_wavenumbers_cm⁻¹": "22i 70 111 114 175 206 207 233 242 490 508 541 566 709 759 779 879 903 922 962 975 1336 1535 1541 1579 1584 1610 3382 3493 3501 3599 3612 3635 3670 3675 3702", "B3LYP-D4_atoms_Å": "Au 0.000 0.000 0.000; N -1.587 -1.005 0.712; H -2.150 -1.358 -0.075; H -2.163 -0.368 1.282; H -1.275 -1.796 1.293; O -1.248 0.854 -1.330; O 1.137 -0.930 1.375; O 1.636 0.955 -0.770; H 2.305 1.170 -0.086; H 1.471 -0.305 2.055; H -0.950 0.710 -2.255; H 1.922 -1.356 0.967; H -1.320 1.824 -1.199; H 1.422 1.796 -1.226", "its_clusters_with_outer_waters": [{"hydrogen_bonds_given_to_the_outer_waters": 8, "hydrogen_bonds_taken_from_them": 2, "ωB97M-V_charge_on_them_e": 0.94, "B3LYP-D4_bonds_to_the_centre_Å": {"NH₃": [2.019], "H₂O": [2.0, 2.011, 2.034]}, "ωB97M-V_chemical_potential_less_that_with_no_outer_waters_kJ_per_mol": -131.4}], "the_first_cluster's_B3LYP-D4_atoms_Å": "Au 0.000 0.000 0.000; N -1.521 -1.110 0.729; H -2.072 -1.507 -0.040; H -2.103 -0.437 1.264; H -1.179 -1.869 1.356; O -1.309 0.735 -1.338; O 1.233 -0.820 1.344; O 1.422 1.259 -0.728; H 2.406 1.058 -0.485; H 1.562 -0.094 2.063; H -0.802 0.960 -2.198; H 2.064 -1.231 0.885; H -1.691 1.634 -0.970; H 1.189 2.178 -0.362; O 1.924 0.838 3.049; H 1.201 1.517 3.029; H 2.749 1.308 2.781; O 3.308 -1.752 0.197; H 3.723 -0.874 0.004; H 3.905 -2.202 0.815; O 4.263 2.056 2.209; H 5.054 1.821 2.721; H 4.252 3.026 2.192; O -2.441 1.359 1.976; H -3.236 1.514 2.508; H -2.527 1.944 1.189; O 0.131 1.384 -3.373; H 0.979 1.389 -2.893; H 0.231 0.711 -4.066; O -0.265 -3.036 2.425; H -0.519 -3.040 3.361; H 0.492 -2.425 2.369; O -0.124 2.591 2.797; H -0.300 3.222 3.513; H -0.985 2.137 2.614; O -3.769 4.419 -1.804; H -3.432 4.611 -2.694; H -3.964 5.291 -1.424; O -2.106 2.893 -0.317; H -2.684 3.491 -0.860; H -1.248 3.350 -0.167; O 5.484 1.800 -2.184; H 5.615 1.153 -2.896; H 5.119 2.581 -2.630; O 0.540 3.477 0.316; H 0.379 3.267 1.272; H 1.046 4.303 0.294; O 3.878 0.840 -0.214; H 4.114 1.303 0.626; H 4.463 1.204 -0.928"}], "run_times": ["a search by a learned potential (OrbMol-v2, with a cheap continuum), with single points by B3LYP-D4 in C-PCM water in PySCF, 4 runs (3 to 17 atoms): 18 to 100 s each on 8 vCPUs (AMD EPYC, Intel Xeon).", "relaxation of the likeliest forms by B3LYP-D4 in C-PCM water, in PySCF, 4 runs (3 to 14 atoms): 17 to 356 s each on 4 vCPUs (AMD EPYC).", "a search by a learned potential (OrbMol-v2, with a cheap continuum), with single points and forces by B3LYP-D4 in C-PCM water in PySCF, 2 runs (16 to 17 atoms): 75 to 109 s each on 8 vCPUs (AMD EPYC, Intel Xeon).", "relaxation of the likeliest forms by B3LYP-D4 in C-PCM water, in PySCF, 2 runs (16 to 17 atoms): 182 to 222 s each on 8 vCPUs (AMD EPYC).", "vibrations by B3LYP-D4 in C-PCM water, in PySCF, 4 runs (3 to 14 atoms): 5 to 479 s each on 4 vCPUs (AMD EPYC).", "def2-TZVPD single points in PySCF, in four functionals in SMD water, and in ωB97M-V also in C-PCM and a vacuum, 8 runs (3 to 14 atoms): 11 to 281 s each on 4 vCPUs (AMD EPYC).", "a search of outer waters by a learned potential (OrbMol-v2, with a cheap continuum), 7 runs (40 to 50 atoms): 514 to 947 s each on 32 vCPUs (AMD EPYC, Intel Xeon).", "relaxation with outer waters by B3LYP-D4 in C-PCM water, in PySCF, 7 runs (40 to 50 atoms): 252 to 935 s each on 16 vCPUs (AMD EPYC, Intel Xeon).", "vibrations with outer waters by B3LYP-D4 in C-PCM water, in PySCF, 11 runs (40 to 50 atoms): 763 to 1,489 s each on 32 vCPUs (AMD EPYC, Intel Xeon).", "def2-TZVPD single points in PySCF, in three functionals in SMD water, 4 runs (49 to 50 atoms): 1,014 to 1,181 s each on 16 vCPUs (AMD EPYC).", "def2-TZVPD single points in PySCF, in three functionals in SMD water, 3 runs (40 atoms): 663 to 699 s each on 8 vCPUs (AMD EPYC)."]}